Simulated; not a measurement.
{"material": "amorphous B₀.₉Sc₀.₁O₁.₂₉N₀.₁₄ on 4H-SiC", "family": "amorphous insulators on GaN and silicon carbide", "design": {"channel": "4H-SiC", "host": "B", "guest": "Sc", "share": 0.1, "nitrogen": 0.1}, "what": "one cell of amorphous B₀.₉Sc₀.₁O₁.₂₉N₀.₁₄", "formula": "Sc5B49N8O69", "method": "Quenched from the melt with the learned potential PET-MAD, which also gave the vibrations, and relaxed with its cell in r²SCAN (our DFT code). The gap with vibrations is from one snapshot, so its difference from the gap at rest is noisy. A gap is at Γ. It passes over one filled level for every 20 anions, and up to as many empty ones that are spread over fewer than ten atoms. The optical permittivity is from r²SCAN in VASP.", "check_against_measurements": {"summary": "Barriers for holes were compared with 18 photoemission values from three groups, mostly of simple oxides on GaN. A change of insulator within one group's values was 0.63 eV off, against 1.03 eV for predicting no change, but among the metal oxides alone it was hardly better than predicting no change. Barriers for electrons failed the same check (1.6 eV off, no better than no change), and oxynitrides, the interface's own dipole and the other properties are unchecked.", "properties": {"barrier for holes": {"bar": "missed, with an error in a change of 0.63 eV, where 0.5 was allowed and predicting no change gives 1.03", "least_change_taken_as_resolved": "0.65 eV"}}, "failed": {"barrier for electrons": "an error in a change of 1.63 eV, against a bar of 0.50 and 1.60 for predicting no change"}}, "known_limit": "Against 12 measured cases on GaN and SiC, ten of this method's conduction edges were within about 0.8 eV, as often high as low. MgO's was about 3 eV too low, and that of an oxide of Al and Ti 1.5 eV too high. So a change in the barrier for electrons between insulators was no better than predicting none.", "caveats": ["By our own rule, a cell is partly crystallised if its cations' strongest Bragg peak is over half a perfect crystal's. Glassy ones have 0.15 to 0.4 of it, and some lie between.", "The hybrid's gaps of these glasses can miss those of real films by about 2 eV either way. Silica's is 9.9 eV against a measured 8.9 (Afanas'ev and Stesmans, 2000), and MgO's barriers on GaN are 2.3 eV for holes and 0.1 for electrons, against a measured 1.2 and 2.8 (Supardan and colleagues, 2019)."], "quench_ps": 13.8, "partly_crystallised": false, "density_g_cm3": 1.767, "optical_permittivity_zz": 2.168, "gap_ev": {"r2scan": 4.848, "hse06": 6.237, "dielectric_dependent_pbe0": 9.273, "dielectric_dependent_pbe0_with_vibrations": 8.948}, "cations": {"B": {"anions_around": 3.082, "median_bond_angstrom": 1.381}, "Sc": {"anions_around": 5.8, "median_bond_angstrom": 2.169}}, "largest_force_left_ev_angstrom": 0.035, "structure_from_learned_potential": {"lattice_angstrom": [[12.363, 0.0, 0.0], [0.0, 12.363, 0.0], [0.0, 0.0, 12.363]], "sites_fractional": [["O", 0.4408, 0.788, 0.9661], ["O", 0.874, 0.6745, 0.9123], ["O", 0.5605, 0.031, 0.7266], ["B", 0.9136, 0.2348, 0.0651], ["B", 0.2097, 0.1529, 0.0388], ["Sc", 0.8244, 0.0465, 0.8838], ["O", 0.005, 0.6034, 0.0316], ["O", 0.3972, 0.17, 0.5995], ["B", 0.229, 0.2645, 0.1894], ["O", 0.2962, 0.8991, 0.1526], ["B", 0.3519, 0.7032, 0.6942], ["O", 0.2543, 0.6907, 0.6408], ["O", 0.7918, 0.9095, 0.2763], ["B", 0.4239, 0.4962, 0.1821], ["Sc", 0.5149, 0.6308, 0.9905], ["O", 0.6106, 0.8967, 0.3383], ["B", 0.2491, 0.8007, 0.1704], ["B", 0.2492, 0.9696, 0.0815], ["O", 0.5931, 0.8542, 0.6702], ["B", 0.5517, 0.4818, 0.3296], ["B", 0.8345, 0.7561, 0.8492], ["B", 0.1033, 0.5647, 0.069], ["O", 0.7316, 0.8079, 0.1205], ["B", 0.0355, 0.3052, 0.2133], ["O", 0.1667, 0.7627, 0.1054], ["O", 0.8484, 0.1383, 0.0521], ["B", 0.6337, 0.9486, 0.7035], ["O", 0.4499, 0.464, 0.2858], ["O", 0.279, 0.7349, 0.2525], ["O", 0.6897, 0.6415, 0.5431], ["O", 0.6377, 0.5095, 0.2705], ["O", 0.2132, 0.2544, 0.0775], ["O", 0.914, 0.2813, 0.6808], ["O", 0.6891, 0.4449, 0.0942], ["O", 0.9997, 0.9385, 0.1857], ["Sc", 0.6212, 0.0803, 0.2812], ["O", 0.8968, 0.09, 0.7234], ["B", 0.9112, 0.6662, 0.2596], ["Sc", 0.6007, 0.701, 0.6817], ["B", 0.4544, 0.4269, 0.4868], ["O", 0.7601, 0.9428, 0.4631], ["O", 0.7491, 0.764, 0.4016], ["B", 0.0184, 0.4987, 0.2443], ["B", 0.0188, 0.8685, 0.6356], ["N", 0.7509, 0.9641, 0.7172], ["O", 0.0711, 0.9657, 0.615], ["O", 0.4354, 0.8173, 0.3259], ["N", 0.7161, 0.0023, 0.1206], ["O", 0.8255, 0.441, 0.6313], ["B", 0.8902, 0.2003, 0.7471], ["O", 0.6317, 0.517, 0.7235], ["B", 0.2231, 0.5189, 0.2221], ["O", 0.3282, 0.252, 0.2309], ["N", 0.024, 0.7939, 0.9689], ["B", 0.3333, 0.0888, 0.6342], ["B", 0.9701, 0.8803, 0.9131], ["O", 0.8204, 0.6534, 0.1994], ["O", 0.3748, 0.5716, 0.965], ["B", 0.629, 0.5216, 0.1536], ["O", 0.5897, 0.6555, 0.8445], ["O", 0.3715, 0.6469, 0.3921], ["B", 0.6808, 0.4213, 0.9875], ["O", 0.6594, 0.1054, 0.4283], ["O", 0.1398, 0.2894, 0.2494], ["B", 0.3965, 0.2083, 0.3076], ["O", 0.2389, 0.8747, 0.5975], ["O", 0.1303, 0.123, 0.9656], ["O", 0.3702, 0.2238, 0.4155], ["B", 0.8368, 0.3232, 0.9028], ["B", 0.2942, 0.5477, 0.0333], ["O", 0.5552, 0.4675, 0.4427], ["O", 0.4673, 0.3332, 0.542], ["B", 0.3625, 0.7343, 0.3257], ["B", 0.1809, 0.9696, 0.6007], ["O", 0.8433, 0.2118, 0.8471], ["O", 0.4845, 0.1548, 0.2757], ["O", 0.9596, 0.7647, 0.2827], ["B", 0.6721, 0.7165, 0.4613], ["B", 0.9698, 0.6876, 0.971], ["O", 0.4465, 0.6662, 0.6619], ["B", 0.3235, 0.5463, 0.3957], ["B", 0.8683, 0.3812, 0.7131], ["B", 0.7323, 0.0475, 0.4825], ["N", 0.164, 0.9334, 0.0107], ["O", 0.2386, 0.5161, 0.3319], ["O", 0.5565, 0.9287, 0.0375], ["O", 0.8624, 0.4036, 0.8201], ["B", 0.1898, 0.778, 0.6247], ["O", 0.3583, 0.4756, 0.4754], ["O", 0.7755, 0.7565, 0.7543], ["O", 0.1889, 0.5624, 0.9997], ["B", 0.6493, 0.9911, 0.0242], ["B", 0.401, 0.8189, 0.8585], ["O", 0.0025, 0.9891, 0.9166], ["B", 0.7727, 0.11, 0.133], ["B", 0.967, 0.8597, 0.2369], ["O", 0.7867, 0.0973, 0.5684], ["N", 0.3149, 0.5152, 0.1471], ["O", 0.5112, 0.5176, 0.1179], ["B", 0.1185, 0.8274, 0.0294], ["O", 0.9119, 0.8672, 0.6557], ["B", 0.7489, 0.9037, 0.1749], ["O", 0.6497, 0.6379, 0.1171], ["O", 0.7391, 0.1722, 0.2122], ["N", 0.4522, 0.9238, 0.8556], ["O", 0.9824, 0.3956, 0.2498], ["O", 0.6132, 0.4918, 0.9243], ["O", 0.341, 0.7606, 0.7934], ["O", 0.9843, 0.2313, 0.1505], ["O", 0.7274, 0.3376, 0.9384], ["B", 0.8274, 0.8674, 0.7322], ["B", 0.5368, 0.821, 0.3712], ["B", 0.4098, 0.2398, 0.5161], ["O", 0.2341, 0.0659, 0.5907], ["B", 0.493, 0.8922, 0.9591], ["N", 0.1146, 0.5256, 0.1784], ["O", 0.3649, 0.0314, 0.724], ["O", 0.6759, 0.0349, 0.93], ["O", 0.9122, 0.3156, 0.9932], ["O", 0.2782, 0.0756, 0.0818], ["N", 0.8705, 0.8672, 0.859], ["O", 0.0791, 0.7739, 0.6357], ["O", 0.9615, 0.5769, 0.297], ["B", 0.8108, 0.0481, 0.6604], ["B", 0.4617, 0.0009, 0.7661], ["O", 0.5648, 0.7435, 0.4458], ["Sc", 0.6896, 0.486, 0.5795], ["B", 0.6173, 0.5483, 0.8274], ["B", 0.1007, 0.0174, 0.9627], ["B", 0.7318, 0.8772, 0.3735], ["B", 0.7358, 0.7009, 0.1485]]}, "structure_after_r2scan": {"lattice_angstrom": [[12.014, -0.086, -0.089], [-0.086, 12.716, 0.025], [-0.089, 0.025, 12.123]], "sites_fractional": [["O", 0.4488, 0.7781, 0.9557], ["O", 0.8605, 0.6881, 0.9204], ["O", 0.5538, 0.0076, 0.6903], ["B", 0.9153, 0.2398, 0.0794], ["B", 0.1957, 0.1547, 0.0682], ["Sc", 0.8356, 0.0543, 0.8999], ["O", 0.992, 0.6188, 0.0457], ["O", 0.3884, 0.1795, 0.6118], ["B", 0.228, 0.2787, 0.2028], ["O", 0.2585, 0.91, 0.2102], ["B", 0.3635, 0.6931, 0.6689], ["O", 0.2661, 0.6951, 0.6076], ["O", 0.8057, 0.8901, 0.2657], ["B", 0.4244, 0.4974, 0.182], ["Sc", 0.5141, 0.6199, 0.9811], ["O", 0.6179, 0.8964, 0.3332], ["B", 0.2251, 0.8066, 0.207], ["B", 0.2228, 0.9772, 0.1295], ["O", 0.5898, 0.838, 0.6259], ["B", 0.5611, 0.4813, 0.3292], ["B", 0.8235, 0.7671, 0.8534], ["B", 0.0935, 0.5791, 0.0802], ["O", 0.7237, 0.8033, 0.1099], ["B", 0.0309, 0.3215, 0.2327], ["O", 0.1518, 0.7695, 0.1283], ["O", 0.8539, 0.1414, 0.061], ["B", 0.6295, 0.9294, 0.6653], ["O", 0.454, 0.4672, 0.2879], ["O", 0.2642, 0.7356, 0.2816], ["O", 0.7135, 0.6475, 0.533], ["O", 0.6473, 0.506, 0.2658], ["O", 0.2064, 0.2576, 0.0915], ["O", 0.9105, 0.271, 0.6743], ["O", 0.6962, 0.4442, 0.0864], ["O", 0.9694, 0.9152, 0.1625], ["Sc", 0.6095, 0.0729, 0.2897], ["O", 0.8822, 0.0863, 0.7269], ["B", 0.9114, 0.6772, 0.2748], ["Sc", 0.6119, 0.6942, 0.6705], ["B", 0.4655, 0.4203, 0.4873], ["O", 0.7629, 0.9971, 0.4202], ["O", 0.7661, 0.8095, 0.443], ["B", 0.013, 0.5104, 0.2596], ["B", 0.0213, 0.8566, 0.6285], ["N", 0.7478, 0.949, 0.6842], ["O", 0.0695, 0.9561, 0.6177], ["O", 0.4451, 0.8039, 0.3151], ["N", 0.7252, 0.9941, 0.11], ["O", 0.8511, 0.4404, 0.6276], ["B", 0.887, 0.1952, 0.746], ["O", 0.649, 0.5167, 0.7107], ["B", 0.221, 0.5252, 0.23], ["O", 0.3315, 0.2711, 0.245], ["N", 0.0206, 0.8004, 0.9726], ["B", 0.3282, 0.0934, 0.6404], ["B", 0.9678, 0.8837, 0.9132], ["O", 0.8125, 0.6658, 0.2163], ["O", 0.3666, 0.5681, 0.9605], ["B", 0.6337, 0.5171, 0.1474], ["O", 0.5884, 0.645, 0.8327], ["O", 0.3858, 0.6408, 0.3963], ["B", 0.687, 0.4205, 0.9778], ["O", 0.619, 0.1207, 0.4408], ["O", 0.1405, 0.3103, 0.264], ["B", 0.3974, 0.2028, 0.3049], ["O", 0.2461, 0.879, 0.5903], ["O", 0.1287, 0.1216, 0.9812], ["O", 0.3805, 0.1969, 0.4173], ["B", 0.8504, 0.3219, 0.9036], ["B", 0.2865, 0.5545, 0.0354], ["O", 0.5698, 0.463, 0.4438], ["O", 0.4756, 0.3237, 0.5309], ["B", 0.3651, 0.7268, 0.3333], ["B", 0.1815, 0.967, 0.5996], ["O", 0.855, 0.2111, 0.8525], ["O", 0.4738, 0.1444, 0.2551], ["O", 0.9599, 0.7722, 0.2954], ["B", 0.6977, 0.7256, 0.455], ["B", 0.9607, 0.6997, 0.9795], ["O", 0.4574, 0.6503, 0.638], ["B", 0.3329, 0.5439, 0.4035], ["B", 0.8848, 0.3742, 0.7096], ["B", 0.7116, 0.0761, 0.4791], ["N", 0.1581, 0.9387, 0.0371], ["O", 0.2414, 0.5174, 0.3412], ["O", 0.5545, 0.9293, 0.0262], ["O", 0.8879, 0.3953, 0.8191], ["B", 0.1987, 0.7798, 0.6032], ["O", 0.3698, 0.4732, 0.4828], ["O", 0.7635, 0.7605, 0.7558], ["O", 0.1786, 0.5783, 0.0068], ["B", 0.65, 0.9903, 0.013], ["B", 0.4114, 0.8018, 0.8417], ["O", 0.0071, 0.989, 0.9159], ["B", 0.7773, 0.1001, 0.1385], ["B", 0.925, 0.8618, 0.2403], ["O", 0.7635, 0.1113, 0.5745], ["N", 0.3124, 0.5227, 0.1507], ["O", 0.5122, 0.5096, 0.1122], ["B", 0.106, 0.8357, 0.0507], ["O", 0.9156, 0.8432, 0.6573], ["B", 0.7528, 0.896, 0.1602], ["O", 0.6524, 0.6315, 0.1082], ["O", 0.7393, 0.1513, 0.223], ["N", 0.4606, 0.9055, 0.8356], ["O", 0.9766, 0.4086, 0.2687], ["O", 0.6154, 0.4863, 0.9127], ["O", 0.355, 0.7397, 0.7749], ["O", 0.9758, 0.2438, 0.1752], ["O", 0.7355, 0.3405, 0.9276], ["B", 0.8238, 0.8642, 0.7224], ["B", 0.5538, 0.8058, 0.3476], ["B", 0.4131, 0.2321, 0.5172], ["O", 0.2293, 0.0649, 0.5913], ["B", 0.4962, 0.8824, 0.9451], ["N", 0.1084, 0.5356, 0.1889], ["O", 0.3625, 0.0347, 0.7304], ["O", 0.6765, 0.0404, 0.9203], ["O", 0.919, 0.3154, 0.0029], ["O", 0.2444, 0.0825, 0.1385], ["N", 0.8633, 0.8751, 0.8574], ["O", 0.086, 0.7691, 0.6127], ["O", 0.9562, 0.5862, 0.313], ["B", 0.7973, 0.0469, 0.6559], ["B", 0.4612, 0.987, 0.7494], ["O", 0.6012, 0.7179, 0.3915], ["Sc", 0.7178, 0.4929, 0.5673], ["B", 0.6227, 0.5434, 0.8152], ["B", 0.1014, 0.0175, 0.9768], ["B", 0.7381, 0.8973, 0.3762], ["B", 0.7329, 0.7002, 0.1466]]}, "run_times": ["r²SCAN and HSE06 on the channel's crystal in our DFT code (8 atoms): 8 s on 16 vCPUs (Intel Xeon).", "melt, quench and vibrations of the glass with PET-MAD, 6 runs (131 atoms): 1,774 to 3,692 s each on 4 vCPUs (AMD EPYC, Intel Xeon).", "r²SCAN relaxation of the glass in our DFT code, 6 runs (131 atoms): 337 to 833 s each on 16 vCPUs (AMD EPYC, Intel Xeon).", "levels of the glass in our DFT code, once with HSE06 and twice with dielectric-dependent PBE0, 6 runs (131 atoms): 321 to 393 s each on 16 vCPUs (AMD EPYC, Intel Xeon).", "melt and quench of the insulator on the channel with PET-MAD, 10 runs (301 atoms): 750 to 4,580 s each on 16 vCPUs (AMD EPYC, Intel Xeon).", "r²SCAN relaxation of the stack in our DFT code, 10 runs (397 atoms): 184 to 503 s each on 16 vCPUs (AMD EPYC, Intel Xeon)."]}